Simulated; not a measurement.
{"formula": "Rb3TlPu2Se6", "space_group": "C2/m", "property": "magnetic ground state among collinear orders", "method": {"name": "r²SCAN+rVV10", "program": "dft", "known_error": "On compounds of Ce, Yb and the actinides in our tests, it told rightly whether a magnet has a net moment or is an antiferromagnet in 29 of 41, and gave moments to 30 of 43 that have no magnetic order."}, "notes": ["The moments are spins alone, and a site's is that within a sphere whose radius is about 0.4 of its atom's shortest bond.", "A label such as Se1 counts that element's sites, in the structure's order.", "The values with spin–orbit coupling rest on a further run, with no atom moved and the spins started along c. All the others leave it out. A small change in an actinide's spin doesn't show that the coupling matters little.", "A partly filled 5f shell has several states in r²SCAN, and a calculation can end in one that is up to 0.1 eV per atom above the lowest, with another gap and another ranking of the magnetic orders.", "The moments on plutonium are the spins alone, without the orbital moment, which opposes the spin and is usually as large or larger. The real moments on plutonium, and their order, may be quite different, or they may vanish. With five 5f electrons plutonium's real moment is about 1 μB at most, and with six it is zero, so a larger spin here doesn't mean a larger real moment.", "r²SCAN puts the filled 5f levels of plutonium too high and the empty ones too low, so the real gap may be much wider than r²SCAN's."], "caution": "Some of these results are doubtful; see the notes after them.", "structure": {"cell": {"a": 7.566, "b": 13.137, "c": 8.151, "beta": 108.09}, "sites": [["Rb", "2a", 0, 0, 0], ["Rb", "4g", 0, 0.3496, 0], ["Tl", "2d", 0, 0.5, 0.5], ["Pu", "4h", 0, 0.1687, 0.5], ["Se", "4i", 0.1956, 0, 0.6931], ["Se", "8j", 0.2459, 0.1856, 0.2969]], "relaxed_in": "r²SCAN+rVV10", "starting_structure": "a calculated one from the Alexandria database"}, "values": {"magnetic_order": "ferromagnetic", "kind_of_order_is_decided_in_this_method": false, "net_moment_μB_per_formula_unit": 8.0, "magnetisation_T": 0.24, "site_moments_μB": {"Pu": 4.27, "Se1": -0.11, "Se2": -0.14}, "with_spin_orbit": {"sizes_of_spin_moments_μB": {"Pu": 4.05}, "net_spin_moment_μB_per_formula_unit": 7.77}, "without_it_on_the_same_k_points": {"sizes_of_spin_moments_μB": {"Pu": 4.27}, "net_spin_moment_μB_per_formula_unit": 8.0}, "list_of_orders": [{"order": "spins opposed in none of the Pu–Pu pairs at 4.34 Å, all at 4.43 Å and none at 8.13 Å", "energy_meV_per_magnetic_atom": -120}, {"order": "spins opposed in none of the Pu–Pu pairs at 4.34 Å, all at 4.43 Å and all at 8.13 Å", "energy_meV_per_magnetic_atom": -120}, {"order": "spins opposed in half of the Pu–Pu pairs at 4.34 Å, none at 4.43 Å and half at 8.13 Å", "energy_meV_per_magnetic_atom": -114}, {"order": "spins opposed in half of the Pu–Pu pairs at 4.34 Å, all at 4.43 Å and half at 8.13 Å", "energy_meV_per_magnetic_atom": -98}, {"order": "spins opposed in all of the Pu–Pu pairs at 4.34 Å, none at 4.43 Å and none at 8.13 Å", "energy_meV_per_magnetic_atom": -50}, {"order": "parallel spins", "energy_meV_per_magnetic_atom": 0}]}, "ground_state": {"method": "r²SCAN+rVV10", "program": "dft", "energy_above_hull_meV_per_atom": 29}, "notes_on_the_results": {"notes": ["By their coarse meshes of k-points, the list's energies can be several meV off.", "The magnetic order is undecided, since the states that were compared may fill their orbitals differently. The values are for the one that ends lowest.", "This is the lowest state found from ten collinear starts. The list's distances and energies, per Pu, are from rougher runs with fewer k-points, on the structure relaxed from parallel spins. With the two compared states relaxed and with the full k-points, the best other state lies 12.7 meV per Pu higher. The list leaves out further states, from −50 up.", "The rougher runs and the final ones disagree by far more than their k-points explain, so they probably reached different fillings of the orbitals. So the differences from parallel spins in the list aren't couplings of the spins, and the order is in doubt."]}}